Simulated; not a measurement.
{"formula": "CsAlP2S7", "space_group": "C2", "property": "effective masses", "method": {"name": "r²SCAN+rVV10 without spin–orbit coupling or phonons, as the bare bands' conductivity masses, averaged over each edge's carriers at 300 K", "program": "The DFT code and BoltzTraP2 26.3.1", "known_error": "We have no test on bands as narrow as its holes', whose masses depend strongly on the functional, and whose real carriers often hop as small polarons, while in our tests the electrons' masses of 12 semiconductors were 8% off HSE06's."}, "notes": ["A carrier's mass is the harmonic mean over directions.", "The distance to the next band is the least at one k-point, among the states within 0.1 eV of the edge.", "Coordinates of k are in the reciprocal axes of the conventional cell.", "The remaining notes are on the crystal's structure and ground state.", "The gap in r²SCAN+rVV10 is typically 20 to 30% too narrow, by our tests."], "values": {"electron_mass_mₑ": 1.4, "electron_masses_by_direction_mₑ": {"at 17° from the normal to the bc plane": 0.67, "at 17° from c": 2.8, "along b": 3.0}, "electron_density_of_states_mass_mₑ": 4.6, "effective_density_of_conduction_states_at_300_K_per_cm3": 2.5e+20, "conduction_bottom_at": "near k = (0.22, 0.57, −0.23)", "distance_to_the_next_conduction_band_eV": 0.21, "hole_mass_mₑ": 3.0, "hole_masses_by_direction_mₑ": {"along a": 2.7, "along b": 2.8, "normal to the ab plane": 3.7}, "hole_density_of_states_mass_mₑ": 4.2, "effective_density_of_valence_states_at_300_K_per_cm3": 2.2e+20, "valence_top_at": "Γ", "distance_to_the_next_valence_band_eV": 0.16}, "structure": {"cell": {"a": 8.589, "b": 9.543, "c": 6.723, "beta": 97.31}, "sites": [["Cs", "2a", 0, 0, 0], ["Al", "2b", 0, 0.5884, 0.5], ["P", "4c", 0.2006, 0.239, 0.5737], ["S", "2b", 0, 0.1062, 0.5], ["S", "4c", 0.1389, 0.4125, 0.7166], ["S", "4c", 0.1596, 0.6158, 0.233], ["S", "4c", 0.1842, 0.7603, 0.6681]], "relaxed_in": "r²SCAN+rVV10", "starting_structure": "a calculated one from the Open Quantum Materials Database"}, "ground_state": {"method": "r²SCAN+rVV10", "program": "dft", "energy_above_hull_meV_per_atom": 0, "magnetic_order": "none"}, "run_times": {"this_property": ["r²SCAN+rVV10 single point with band energies, 6 runs (11 atoms, 36 k-points): from 7 s (bands at 83 k-points) to 18 s (bands at 320 k-points) on 16 vCPUs (AMD EPYC), summing to 68 s.", "r²SCAN+rVV10 single point with band energies (11 atoms, 36 k-points, bands at 1 k-point): 12 s on 4 vCPUs (Intel Xeon).", "BoltzTraP2, band interpolation and Boltzmann transport (11 atoms, 6 bands, 651 irreducible k-points): 25 s on 4 vCPUs (AMD EPYC).", "Together these used 21 vCPU-minutes."]}}